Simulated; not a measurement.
{"formula": "KBOF2", "space_group": "P2_1/c", "property": "point defect", "of": {"defect": "O on F's site", "site": ["F", "4e", 0.421, 0.1662, 0.6827]}, "method": {"name": "r²SCAN supercell at one k-point, searched from several starting structures in PBEsol, relaxed in VASP, given its energies by single points in our DFT code, corrected for its size, and set against HSE06's band edges", "program": "VASP 6.6.1 for the supercells' structures, with our DFT code for their energies, our DFT code for the band edges and the permittivity, and pydefect 0.10.1 for the correction", "known_error": "This sort of defect wasn't checked systematically, but donors' levels deeper than 0.1 eV were 0.4 eV from measured ones on average, and anion vacancies' 0.6 eV; formation energies were 0.5 eV off for Schottky and Frenkel pairs, nearly all in halides, and a like calculation of neutral oxygen vacancies was 0.8 eV off. All those tests but the oxygen vacancies' had VASP's energies for the supercells, and not our DFT code's. The cells weren't relaxed again in our DFT code, which would usually change the energies only slightly. A capture's relaxation and emission peak are more sensitive to that."}, "notes": ["The remaining notes are on the crystal's structure and ground state.", "The gap in r²SCAN is typically 20 to 30% too narrow, by our tests."], "caution": "Some of these results are doubtful; see the notes after them.", "structure": {"cell": {"a": 9.732, "b": 6.919, "c": 15.077, "beta": 128.7}, "sites": [["K", "4e", 0.1039, 0.0928, 0.431], ["K", "4e", 0.2852, 0.5664, 0.5823], ["K", "4e", 0.347, 0.7163, 0.8527], ["B", "4e", 0.0844, 0.1476, 0.1762], ["B", "4e", 0.2859, 0.1079, 0.6913], ["B", "4e", 0.346, 0.2332, 0.8654], ["O", "4e", 0.1414, 0.2386, 0.6256], ["O", "4e", 0.1999, 0.1392, 0.2967], ["O", "4e", 0.3576, 0.0828, 0.8062], ["F", "4e", 0.051, 0.549, 0.6313], ["F", "4e", 0.0896, 0.7152, 0.3665], ["F", "4e", 0.2292, 0.5818, 0.1357], ["F", "4e", 0.3431, 0.1514, 0.9531], ["F", "4e", 0.421, 0.1662, 0.6827], ["F", "4e", 0.4902, 0.6547, 0.0692]], "relaxed_in": "r²SCAN", "starting_structure": "a measured one from the Crystallography Open Database"}, "values": {"host_band_gap_eV": 8.11, "stable_charges": [1, 0, -1], "further_charges_may_be_stable": true, "transition_levels": [{"charges": "+1/0", "above_valence_band_eV": 0.81, "below_conduction_band_eV": 7.3}, {"charges": "0/-1", "above_valence_band_eV": 3.2, "below_conduction_band_eV": 4.91}], "formation_energy_with_fermi_level_at_valence_band_top_eV": {"+1": null, "0": 1.65, "-1": 4.85}, "formation_energy_with_fermi_level_in_mid_gap_eV": 0.79, "growth_for_these_energies": {"favours_the_defect": "most", "chemical_potentials_from_elements_at_0_K_eV": {"O": -1.1, "F": -3.01}, "in_equilibrium_with": ["O₂ gas at 1000 K and 1 bar", "solid KF from the Materials Project", "solid K₂B₄O₇ from the Materials Project"]}, "opposite_growth": {"chemical_potentials_from_elements_at_0_K_eV": {"O": -4.46, "F": -4.51}, "in_equilibrium_with": ["solid KF from the Materials Project", "solid KBF₄ from the Materials Project", "solid B₆O from the Materials Project"], "adds_to_formation_energy_eV": 1.86}, "unpaired_electrons": {"+1": null, "0": 1, "-1": 0}, "capture_of_a_carrier": {"charge_before": 0, "captures": "electron", "zero_phonon_line_eV": 4.91, "relaxation_energy_eV": 1.74, "mean_phonon_energy_meV": 92, "huang_rhys_factor": 18.9, "classical_barrier_to_nonradiative_capture_eV": 1.44, "emission_peak_if_radiative_eV": 3.17, "emission_width_at_300_K_eV": 0.97}}, "ground_state": {"method": "r²SCAN", "program": "our DFT code", "energy_above_hull_meV_per_atom": 0, "magnetic_order": "none"}, "notes_on_the_results": {"notes": ["Charges from +1 to −1 were calculated, in a supercell of 120 atoms whose images lie 11.9 Å apart. There, at one mean-value k-point, away from Γ, VASP relaxed twelve defect structures with PBEsol, and then, with r²SCAN, the best at each charge that the defect held. A relaxation stops, often at its first step in the second functional, once it is predicted to gain under 4 meV more in the first or 8 meV in the second, and that gain is counted. One that runs out of steps may have up to 50 meV left. The size correction (after Kumagai and Oba) uses a static permittivity of 4.8 to 5.6 by axis. Of three sites it is on the one that is lowest at a charge of −1, by 0.03 and 0.17 eV in PBEsol. Its other charges were started only there, and on another site its levels may differ. Of the six sites that F has, only three were calculated.", "Aligned by the mean electrostatic potential, HSE06's valence-band top lies 0.93 eV below r²SCAN's, and its conduction-band bottom 0.23 eV above r²SCAN's, whose gap is 6.96 eV with the supercell's settings. Unless it is said below, a deep level stays put while those edges move, so its depth changes by that edge's shift.", "The formation energies and levels are from single points in our DFT code with r²SCAN, at the same k-point, on the structures that VASP relaxed: the perfect cell's and the defect's at charges of +1, 0 and −1. The elements' energies are our DFT code's too, as the chemical potentials are. The structures, the spins, the orbitals that decide which states count and the relaxation that follows a capture are VASP's. So are r²SCAN's own gap and band edges above, and the energy by which the perfect crystal traps a carrier, which therefore compares only roughly with the energies here.", "At a charge of −1, it has 1 B at 1.35 Å, where F had 1 B at 1.46 Å. At a charge of 0, with one unpaired electron and 73% of the atoms' spin on one O, it has 1 B at 1.43 Å, where F had 1 B at 1.46 Å, and lies 0.3 Å off the site. At a charge of +1, with two unpaired electrons and 45% of the atoms' spin on one O, it has 1 B at 1.43 Å, where F had 1 B at 1.46 Å, and lies 0.3 Å off the site.", "At a charge of 0 the defect can capture an electron from the conduction-band bottom, which frees 4.91 eV. The atoms then move, by 3.3 amu^½ Å in mass-weighted distance, and give 1.74 eV to phonons, so the emission peaks at 3.17 eV. Of that relaxation, 0.53 eV is the correction for the cell's size, mostly for the ions' polarisation beyond it. The motion and its forces are only those within the cell. By the forces that set off that motion, the phonons' mean energy is 92 meV, and so the Huang–Rhys factor is 19. That makes the band 0.94 eV wide at half its height in the cold, and 0.97 eV at 300 K. The two states' parabolas cross 1.4 eV up, which is the classical barrier to capture without light. Any error in HSE06's gap passes into these energies. Stiff modes rule the phonons' mean energy, so the Huang–Rhys factor is a lower bound. In our tests in GaN, this method's emission peaks were 0.15 to 0.9 eV too low.", "At a charge of +1 this O isn't bonded to one of the host's O, and the search can miss such a bond. In 14 hosts in which our runs in r²SCAN found it, the level (+1/0) lay at most about 1.2 eV below (0/−1), and here it lies further below. So a lower form may well have been missed, and the energy at +1 may be too high and (+1/0) too low, perhaps by 1 eV.", "F₂ and O₂ are taken as no richer than at 1000 K and 1 bar, and all else is at 0 K. With the Fermi level less than 3.26 eV below the conduction-band bottom its energy is below zero, so it would form until it had pushed the Fermi level back.", "The level (+1/0) lies inside r²SCAN's own valence band, and would leave the gap if it moved with that edge to HSE06's. By this method, the last hole at a charge of +1 is bound hardly more deeply, if at all, than one that traps itself in the perfect crystal, which gains 1.57 eV with its self-interaction avoided. So it may belong or pass to the host, and that charge may not be stable. Each charge's spin was chosen at a k-point that splits degenerate levels, and in PBEsol unless another came close there, so a higher one may be the true one. Only the nearest neighbours are listed, so longer bonds may be left out. HSE06 often makes so wide a gap too narrow, by a few tenths of an eV or, in the widest, by over 2 eV, so levels may lie further from one edge or both than is given, and one just inside the true gap may be missed. The edges' error also passes into the formation energies of charged states, and of those with a shallow or localised carrier.", "With two or more holes, this defect may have a lower structure than the search found, since the atoms around it can then bond or move in more ways than were tried. So the values that this is likeliest to change aren't given, and the others are for the structures that were found."]}, "run_times": {"this_property": ["Our DFT code, r²SCAN single point (60 atoms, 12 k-points): 32 s on 4 vCPUs (Intel Xeon Platinum 8375C).", "Our DFT code, HSE06 single point (60 atoms, 8 k-points): 3.5 min on 32 vCPUs (Intel Xeon).", "Our DFT code, r²SCAN single point with band energies (60 atoms, 45 k-points, bands at 4 k-points): 18 s on 16 vCPUs (Intel Xeon).", "Our DFT code, r²SCAN DFPT Γ-point phonons, permittivity and Born charges with their ground state (60 atoms, 12 k-points, further k-points of its own for the field's response): 9 s on one H100 GPU.", "pydefect, finite-size charge corrections, 13 runs: 2 to 4 s each on 4 vCPUs, summing to 32 s.", "Our DFT code, r²SCAN single point, 4 runs (120 atoms, 1 k-point): from 50 s to 96 s (spin-polarised, charged cell) on 4 vCPUs (Intel Xeon), summing to 4.9 min.", "Its runs, timed or not, include those on the perfect crystal, and any on an element, but not those behind its hull of competing phases."]}}